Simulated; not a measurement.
{"formula": "La3GeS6", "space_group": "Cmc2_1", "property": "effective masses", "method": {"name": "r²SCAN+rVV10 without spin–orbit coupling or phonons, as the bare bands' conductivity masses, averaged over each edge's carriers at 300 K", "program": "The DFT code and BoltzTraP2 26.3.1", "known_error": "We have no test on magnets or on bands as narrow as its holes', whose masses depend strongly on the functional, and whose real carriers often hop as small polarons."}, "notes": ["A carrier's mass is the harmonic mean over directions.", "The distance to the next band is the least at one k-point, among the states within 0.1 eV of the edge.", "The moments are held in their order, which a real crystal may have lost at 300 K. Another order, even of nearly the same energy, can halve or double a heavy mass.", "Coordinates of k are in the reciprocal axes of the conventional cell.", "The remaining notes are on the crystal's structure and ground state.", "r²SCAN+rVV10 can choose the wrong magnetic order, or give one to a crystal that really has none."], "caution": "Some of these results are doubtful; see the notes after them.", "values": {"electron_mass_mₑ": 1.4, "electron_masses_by_direction_mₑ": {"along c": 0.53, "along b": 8.7, "along a": 13}, "electron_density_of_states_mass_mₑ": 2.6, "effective_density_of_conduction_states_at_300_K_per_cm3": 1e+20, "conduction_bottom_at": "zone-boundary point k = (0, 0, 0.5)", "distance_to_the_next_conduction_band_of_its_spin_eV": 1.05, "hole_mass_mₑ": 4.2, "hole_masses_by_direction_mₑ": {"along a": 2.9, "along c": 3.5, "along b": 12}, "hole_density_of_states_mass_mₑ": 6.9, "effective_density_of_valence_states_at_300_K_per_cm3": 4.5e+20, "valence_top_at": "zone-boundary point k = (0.5, 0.5, 0)", "distance_to_the_next_valence_band_of_its_spin_eV": 1.49}, "structure": {"cell": {"a": 11.094, "b": 13.845, "c": 6.865}, "sites": [["La", "4a", 0, 0.1036, 0], ["La", "8b", 0.1861, 0.3989, 0.0681], ["Ge", "4a", 0, 0.3072, 0.6152], ["S", "4a", 0, 0.2814, 0.2546], ["S", "4a", 0, 0.4636, 0.7649], ["S", "8b", 0.1608, 0.0218, 0.2846], ["S", "8b", 0.1613, 0.2394, 0.7775]], "relaxed_in": "r²SCAN+rVV10", "starting_structure": "a calculated one from the Alexandria database"}, "ground_state": {"method": "r²SCAN+rVV10", "program": "dft", "energy_above_hull_meV_per_atom": 98, "magnetic_order": "antiferromagnetic"}, "notes_on_the_results": {"notes": ["The gap of these bands, 0.23 eV, is well under HSE06's, 0.59, so their edges may be other states than the real ones, or have other shapes.", "The remaining notes are on the crystal's structure and ground state.", "In r²SCAN+rVV10, a gap as narrow as this crystal's is often half the real one, or less."]}, "run_times": {"this_property": ["r²SCAN+rVV10 single point with band energies, 7 runs (20 atoms, 90 k-points, spin-polarised): from 51 s (bands at 1 k-point) to 5.7 min (bands at 320 k-points) on 16 vCPUs (AMD EPYC), summing to 21 min.", "BoltzTraP2, band interpolation and Boltzmann transport (20 atoms, 4 bands, 521 irreducible k-points): 10 s on 4 vCPUs (AMD EPYC).", "Together these used 5.7 vCPU-hours."]}}